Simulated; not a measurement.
{"formula": "TlAgRhF6", "space_group": "P312", "property": "relaxed structure and formation energy", "method": {"name": "r²SCAN", "program": "our DFT code", "known_error": "On oxides and halides in our tests, it missed measured formation enthalpies by 0.07 eV per atom and volumes by 1% on average. Its competing phases and elements may have used any of our builds. Put on one zero, their energies agreed within 0.13 meV per atom in nine of ten, but about one magnetic run in fifty ended in another state."}, "notes": ["The values with spin–orbit coupling rest on a further run, with no atom moved and the spins started along c. All the others leave it out. In our tests on six compounds, our DFT code and VASP differed by 0.01 eV per atom on average in the coupling's effect on the formation energy.", "The hull is built from a list of measured and predicted phases of these elements, in the same method. Most of those were relaxed by a learned potential and then loosely by DFT, which in a few left the potential's cell as it was.", "In our tests the cohesive energies of 22 transition metals missed by 0.4 eV per atom on average, and a compound carries its elements' errors in proportion.", "Without spin–orbit coupling, which lowers free atoms of Tl, Pb, Bi and Po, the cohesive energy is too high.", "The formation energy is relative to hcp Tl, fcc Ag, fcc Rh and F₂ molecules.", "Our list of phases has no other structure of this formula, so none was compared.", "With spin–orbit coupling a gap in r²SCAN is usually too narrow, so it needn't be nearer the real one than the gap without.", "The magnetic orders were compared without spin–orbit coupling, which is strong on Rh, and can change which is lowest.", "r²SCAN can choose the wrong magnetic order, or give one to a crystal that really has none."], "caution": "Some of these results are doubtful; see the notes after them.", "values": {"formation_energy_eV_per_atom": -1.708, "energy_above_hull_meV_per_atom": 54, "cohesive_energy_eV_per_atom": 3.45, "band_gap_eV": 0.11, "gap_is_direct": true, "least_direct_gap_eV": 0.11, "density_g_per_cm3": 5.43, "volume_Å3_per_atom": 17.98, "magnetic_order": "ferromagnetic", "kind_of_order_is_decided_in_this_method": false, "net_moment_μB_per_formula_unit": 1.0, "formation_energy_with_spin_orbit_eV_per_atom": -1.687, "band_gap_with_spin_orbit_eV": null, "dimensions_of_bonding": 3, "is_polar": false, "nearest_neighbours_Å": {"Rh–F": 1.93, "Ag–F": 2.4, "Tl–F": 2.73}, "neighbours": {"Tl": "6 F at 2.73 Å [TlF₆ octahedron, angles 83 to 100°]", "Ag": "6 F at 2.40 Å", "Rh": "6 F at 1.93 Å [RhF₆ octahedron, angles 86 to 92°]", "F": "1 Rh at 1.93 Å, 1 Ag at 2.40 Å (Rh–F–Ag 104°) and 1 Tl at 2.73 Å"}, "shortest_distances_of_other_pairs_Å": {"Ag–Rh": 3.42}, "lowest_mixture_of_other_formulas": [{"formula": "Tl2RhF7", "space_group": "P2_1/c", "share_of_atoms": 0.556, "formation_energy_eV_per_atom": -1.955, "structure_is_by_analogy": true}, {"formula": "Ag3RhF6", "space_group": "P2_1/c", "share_of_atoms": 0.37, "formation_energy_eV_per_atom": -1.463, "structure_is_by_analogy": true}, {"formula": "RhF3", "space_group": "R-3c", "share_of_atoms": 0.074, "formation_energy_eV_per_atom": -1.811, "structure_is_from": "the Materials Project"}], "energy_above_that_mixture_meV_per_atom": 54}, "structure": {"cell": {"a": 5.93, "c": 5.315}, "sites": [["Tl", "1a", 0, 0, 0], ["Ag", "1d", "1/3", "2/3", 0.5], ["Rh", "1f", "2/3", "1/3", 0.5], ["F", "6l", 0.3994, 0.0574, 0.7007]], "relaxed_in": "r²SCAN", "before_relaxation": {"source": "a calculated one from the Alexandria database", "space_group": "P312", "cell": {"a": 6.047, "c": 5.297}, "sites": [["Tl", "1a", 0, 0, 0], ["Ag", "1d", "1/3", "2/3", 0.5], ["Rh", "1f", "2/3", "1/3", 0.5], ["F", "6l", 0.3993, 0.0559, 0.7033]]}}, "notes_on_the_results": {"notes": ["A learned potential took the first steps in at least one of the crystal's relaxations, and DFT finished the one that gave this structure. No distortion of lower symmetry was looked for, except any that an order of spins or orbitals brings, so the crystal may be unstable against one.", "Through its 6 F, Tl shares corners with 6 Ag and 6 Rh. Through its 6 F, Ag shares edges with 3 Rh, and corners with 6 Tl. Through its 6 F, Rh shares edges with 3 Ag, and corners with 6 Tl.", "The magnetic order is undecided, since an order that lay near or below parallel spins in rougher runs has no final run on this structure.", "A distortion to a lower symmetry strains the crystal by up to 0.5% and shifts atoms by up to 0.05 Å, which is averaged out in the structure that is given.", "The band gap is direct, at a point near k = (0.3, −0.15, 0.41). Both edges of the gap belong to the minority spin. The conduction bands are as low at a point near k = (0.38, −0.19, 0.31), to within 0.01 eV. Here k is in the reciprocal axes of the conventional cell.", "With spin–orbit coupling any gap is at most 0.02 eV.", "Without a U, the gap in r²SCAN of a compound with moments on an open d shell can be several times too narrow."]}, "run_times": {"relaxation_and_ground_state": ["The learned potential PET-MAD, first guess at the structure, which DFT may not use (9 atoms): 12 s on 4 vCPUs (AMD EPYC).", "Our DFT code, r²SCAN single point, 13 runs: from 6 s (9 atoms, 150 k-points, light settings) to 27 s (9 atoms, 96 k-points, spin-polarised, light settings) on 4 vCPUs, summing to 3.0 min.", "Our DFT code, r²SCAN single point, 5 runs (18 atoms, 96 k-points, spin-polarised, light settings): 11 to 15 s each on 16 vCPUs (AMD EPYC), summing to 65 s.", "Our DFT code, r²SCAN relaxation, 5 runs (spin-polarised): from 10 s (9 atoms, 7×7×7 k-mesh, 2 steps) to 53 s (18 atoms, 120 k-points, 10 steps) on 16 vCPUs (AMD EPYC), summing to 2.2 min.", "Our DFT code, r²SCAN relaxation (9 atoms, 96 k-points, spin-polarised, 5 steps): 25 s on 4 vCPUs (AMD EPYC).", "Our DFT code, r²SCAN single point (18 atoms, 384 k-points, spin-polarised): 38 min on 4 vCPUs (Intel Xeon).", "Our DFT code, r²SCAN relaxation, 2 runs (18 atoms, spin-polarised, 7 steps): 9.0 min (60 k-points) and 13 min (120 k-points) on 4 vCPUs (Intel Xeon).", "Our DFT code, r²SCAN relaxation, 2 runs (18 atoms, 384 k-points, spin-polarised, 2 steps): 73 s to 2.1 min each on 16 vCPUs (Intel Xeon).", "Our DFT code, r²SCAN single point (9 atoms, 240 k-points, spin-polarised): 2.3 min on 4 vCPUs (Intel Xeon).", "Our DFT code, r²SCAN single point with band energies, 3 runs (9 atoms, spin-polarised): from 32 s (80 k-points, bands at 21 k-points) to 4.3 min (240 k-points, bands at 238 k-points) on 4 vCPUs (Intel Xeon), summing to 6.4 min.", "Our DFT code, r²SCAN+SOC single point with band energies, 2 runs (9 atoms, 80 k-points): 6.5 min (bands at 21 k-points) and 18 min (with a search for the band edges over many further k-points) on 4 vCPUs (Intel Xeon).", "Together these used 8.2 vCPU-hours."]}}